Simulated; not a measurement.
{"formula": "CsCu3S2", "space_group": "P-3m1", "property": "refractive index and optical absorption", "method": {"name": "r²SCAN+rVV10 by independent particles, moved to HSE06's gap, without excitons, local fields, phonons or spin–orbit coupling", "program": "dft", "known_error": "In our tests on 54 crystals with direct gaps over 1.2 eV, it missed the refractive index measured below the gap by 3% on average, while Abbe numbers were about a quarter too high, and absorption near the edge was often only half the measured."}, "notes": ["The onsets share the error of HSE06's gap. In our tests on 80 compounds of Cu or Ag, HSE06 missed the measured gap by 0.35 eV on average, and was usually too narrow.", "The remaining notes are on the crystal's structure and ground state.", "r²SCAN+rVV10 puts Cu's and Ag's filled d levels too high, so such a compound's gap is typically 0.6 to 1.1 eV too narrow, and can close."], "values": {"refractive_index_at_long_wavelengths": 2.2, "electronic_permittivity": 4.86, "refractive_index_at_589_nm": 2.4, "refractive_index_at_589_nm_by_polarisation": {"across c": 2.54, "along c": 2.1}, "birefringence_at_long_wavelengths": 0.261, "birefringence_at_589_nm": 0.435, "abbe_number": 6.1, "onset_of_direct_absorption_at_1_per_μm_eV": 2.86, "onset_above_band_gap_eV": 0.27, "onset_of_direct_absorption_at_10_per_μm_eV": 2.95, "direct_absorption_at_589_nm_per_μm": 0, "efficiency_of_an_ideal_solar_cell_0.5_μm_thick_by_direct_absorption_percent": 5.5}, "structure": {"cell": {"a": 5.278, "c": 6.517}, "sites": [["Cs", "1a", 0, 0, 0], ["Cu", "3f", 0.5, 0, 0.5], ["S", "2d", "1/3", "2/3", 0.2657]], "relaxed_in": "r²SCAN+rVV10", "starting_structure": "a calculated one from the Materials Project"}, "ground_state": {"method": "r²SCAN+rVV10", "program": "dft", "energy_above_hull_meV_per_atom": 15, "magnetic_order": "none"}, "notes_on_the_results": {"notes": ["Every transition is moved up by 0.98 eV, which makes the least direct gap 2.86 eV, as in HSE06. The band gap in HSE06 is 2.60 eV, and without phonons nothing is absorbed between the two.", "The transition across r²SCAN+rVV10's least direct gap, at A, is allowed: its Kane energy 2|p|²/m is 2.69 eV, as a mean over polarisations (4.0 across c and 0.00 along c). That is summed over the 2 transitions within about 0.03 eV of the lowest.", "Some polarisation reaches 1 per μm at 2.86 eV, and at 3.67 eV all of them do, a spread of 0.81 eV. By axis, it is first reached at 2.86 eV across c and 3.67 eV along c.", "Up to 10 eV, the mean ε₂, smoothed, has peaks of 6.1 at 3.3 eV, 5.0 at 5.6 eV, 5.1 at 8.5 eV and 4.1 at 9.5 eV.", "Sunlight (AM1.5G) offers 5.1 mA/cm² above the band gap of 2.60 eV, of which a film 500 nm thick on a mirror, with no reflection at its front, absorbs 2.6 by direct transitions. With only the radiative loss of a perfect absorber with that gap, a film's efficiency would be 5.5%."]}, "run_times": {"this_property": ["HSE06 single point (6 atoms, 72 k-points): 7 s on 16 vCPUs (Intel Xeon 6975P-C).", "r²SCAN+rVV10 single point with independent-particle optics, 2 runs (6 atoms, 135 k-points): 13 s (1 k-point for the optics, 12 empty bands) and 2.6 min (29 empty bands) on 4 vCPUs (AMD EPYC).", "Together these used 13 vCPU-minutes."]}}